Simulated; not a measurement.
{"series": "Loss of NHtBu from Hf(NHtBu)Z3 as a radical, in the gas", "what_changes": "the ligand Z, which stays", "about": "These values are gathered from the members' own records, and the series may have further members that aren't given here. A pair of members is compared in the methods that have both. The methods disagree on it if two put it in opposite orders, each by more than any stated margin, and it's otherwise too close to tell if one is within that margin. Signs are counted likewise. A percentage is null where the mean size is within the margin. Agreement between methods doesn't show that they're right.", "quantities": [{"quantity": "the reaction's enthalpy at 298 K, in kJ/mol", "methods_and_checks": ["Single points, in Gaussian bases, on PBE0-D3(BJ) structures, with shared vibrational and spin–orbit terms. CCSD(T) is in a triple-zeta basis, with MP2's correction to quadruple zeta. A member may never have been made. The check that follows covers only the members that are marked as within it. On 30 measured transition metals' bond enthalpies (nearly all to F, Cl or methyl, and none of them to Zr or Hf), ωB97M-V is off by a mean of 18 kJ/mol (4.8%), and passes the marks that were set beforehand."], "members": [{"member": "HfCl3(NHtBu) (Z = Cl)", "ωB97M-V": 432.4, "PBE0-D3(BJ)": 421.1, "r²SCAN-D4": 413.4, "ωB97M(2)": 440.2, "CCSD(T)": 438.8}, {"member": "Hf(NHtBu)4 (Z = NHtBu, tert-butylamido)", "ωB97M-V": 423.7, "PBE0-D3(BJ)": 400.4, "r²SCAN-D4": 387.3, "ωB97M(2)": 422.2}, {"member": "Hf(NHtBu)(NMe2)3 (Z = NMe2, dimethylamido)", "ωB97M-V": 430.2, "PBE0-D3(BJ)": 407.7, "r²SCAN-D4": 397.8, "ωB97M(2)": 431.3, "CCSD(T)": 427.9}, {"member": "Hf(NHtBu)(OMe)3 (Z = OMe, methoxo)", "ωB97M-V": 410.6, "PBE0-D3(BJ)": 392.1, "r²SCAN-D4": 383.3, "ωB97M(2)": 411.5, "CCSD(T)": 411.8}], "agreement": {"margin": 4.0, "all methods": {"on_each_member's_sign": {"agree": 4, "disagree": 0}, "on_each_pair's_order": {"agree": 4, "disagree": 0, "too_close_to_tell": 2}}, "PBE0-D3(BJ) against ωB97M-V": {"on_each_member's_sign": {"agree": 4, "disagree": 0}, "on_each_pair's_order": {"agree": 5, "disagree": 0, "too_close_to_tell": 1}, "mean_difference": -18.9, "mean_absolute_difference_as_percent_of_the_mean_size": 4.5, "mean_absolute_difference_in_changes_between_members_as_percent_of_their_mean_size": 55.6}, "r²SCAN-D4 against ωB97M-V": {"on_each_member's_sign": {"agree": 4, "disagree": 0}, "on_each_pair's_order": {"agree": 4, "disagree": 0, "too_close_to_tell": 2}, "mean_difference": -28.8, "mean_absolute_difference_as_percent_of_the_mean_size": 6.8, "mean_absolute_difference_in_changes_between_members_as_percent_of_their_mean_size": 79.7}, "ωB97M(2) against ωB97M-V": {"on_each_member's_sign": {"agree": 4, "disagree": 0}, "on_each_pair's_order": {"agree": 5, "disagree": 0, "too_close_to_tell": 1}, "mean_difference": 2.08, "mean_absolute_difference_as_percent_of_the_mean_size": 0.7, "mean_absolute_difference_in_changes_between_members_as_percent_of_their_mean_size": 39.1}, "CCSD(T) against ωB97M-V": {"on_each_member's_sign": {"agree": 3, "disagree": 0}, "on_each_pair's_order": {"agree": 2, "disagree": 0, "too_close_to_tell": 1}, "mean_difference": 1.77, "mean_absolute_difference_as_percent_of_the_mean_size": 0.8, "mean_absolute_difference_in_changes_between_members_as_percent_of_their_mean_size": 39.9}}}, {"quantity": "the length of the bond that breaks, in Å", "methods_and_checks": ["Relaxed in PBE0-D3(BJ), in the DFT code. On 33 measured gas-phase bond lengths, PBE0-D3(BJ) is off by a mean of 0.009 Å (0.5%), and passes the marks that were set beforehand."], "members": [{"member": "HfCl3(NHtBu) (Z = Cl)", "PBE0-D3(BJ)": 1.976}, {"member": "Hf(NHtBu)4 (Z = NHtBu, tert-butylamido)", "PBE0-D3(BJ)": 2.042}, {"member": "Hf(NHtBu)(NMe2)3 (Z = NMe2, dimethylamido)", "PBE0-D3(BJ)": 2.039}, {"member": "Hf(NHtBu)(OMe)3 (Z = OMe, methoxo)", "PBE0-D3(BJ)": 2.037}]}]}